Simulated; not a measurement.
{"formula": "Ca2Ga7Al", "space_group": "P-4m2", "property": "Bader charges", "method": {"name": "r²SCAN, with Bader's analysis of the density", "program": "our DFT code", "known_error": "In our tests on over 100 crystals, our DFT code's and VASP's mean charges of an element differed by 0.01 e in the median, and by about 0.3 e at most, in perchlorates, where our DFT code's match a calculation with all the electrons."}, "notes": ["Sites are numbered by element in the order of the structure's list, and are given only where an element's atoms differ by 0.05 e or more.", "A Bader charge is not an oxidation state: in a salt it's usually smaller, and in an alloy it also counts how the atoms share the space.", "Our own script averages the atoms' charges, and gives any maximum of the density on a bond between two like atoms of a non-metal or metalloid to those atoms.", "Electrons between the atoms, as in an electride, count as an atom's unless the density has a maximum there."], "values": {"mean_charges_e": {"Ca": 1.41, "Ga": -0.55, "Al": 1.06}, "charges_of_unlike_sites_e": {"Ga1": -0.24, "Ga2": -0.24, "Ga3": -0.27, "Ga4": -1.09, "Ga5": -0.47}, "mean_basin_volumes_Å3": {"Ca": 14.8, "Ga": 22.1, "Al": 13.5}}, "structure": {"cell": {"a": 4.306, "c": 10.691}, "sites": [["Ca", "2g", 0, 0.5, 0.2458], ["Ga", "1a", 0, 0, 0], ["Ga", "1b", 0.5, 0.5, 0], ["Ga", "1c", 0.5, 0.5, 0.5], ["Ga", "2g", 0, 0.5, 0.637], ["Ga", "2g", 0, 0.5, 0.8658], ["Al", "1d", 0, 0, 0.5]], "relaxed_in": "r²SCAN", "starting_structure": "a calculated one from the Alexandria database"}, "ground_state": {"method": "r²SCAN", "program": "our DFT code", "energy_above_hull_meV_per_atom": 6, "magnetic_order": "none"}, "run_times": {"this_property": ["Our DFT code, r²SCAN single point with Bader charges (10 atoms, 432 k-points): 31 s on 4 vCPUs (AMD EPYC)."]}}